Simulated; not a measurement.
{"formula": "CaTa4S8", "space_group": "P6_3/mmc", "property": "band gap", "method": {"name": "HSE06, without phonons or spin–orbit coupling, but for the values that name the coupling", "program": "dft", "known_error": "In our tests HSE06 closed several narrow gaps, of up to 0.3 eV, and an optical one of 0.75 eV. A zero can also be false where the real crystal has a lower symmetry."}, "notes": ["The calculation keeps the crystal's symmetry, so it could miss a gap that needs orbitals or charges to order, or atoms to pair."], "structure": {"cell": {"a": 6.694, "c": 14.22}, "sites": [["Ca", "2a", 0, 0, 0], ["Ta", "2b", 0, 0, 0.25], ["Ta", "6h", 0.4928, 0.9856, 0.25], ["S", "4f", "1/3", "2/3", 0.1375], ["S", "12k", 0.1685, 0.337, 0.6421]], "relaxed_in": "r²SCAN", "starting_structure": "a guess, made by putting other elements into another crystal's structure, and relaxing or resizing it with learned potentials"}, "values": {"band_gap_eV": 0.0, "band_gap_with_spin_orbit_eV": 0.0}, "ground_state": {"method": "r²SCAN", "program": "dft", "energy_above_hull_meV_per_atom": 0, "band_gap_eV": 0.0, "band_gap_with_spin_orbit_eV": 0.0, "magnetic_order": "none"}, "notes_on_the_results": {"notes": ["The bands touch, cross or nearly do, so any gap is under 0.05 eV.", "The band edges aren't followed once the gap has closed, so how far the bands overlap or have crossed is unknown.", "When HSE06 is made self-consistent with spin–orbit coupling, any gap is still under 0.05 eV."]}, "run_times": {"this_property": ["HSE06 single point with band energies (26 atoms, 32 k-points, bands at 6 k-points): 95 s on 16 vCPUs (AMD EPYC).", "HSE06 single point (26 atoms, 32 k-points): 39 s on 16 vCPUs (AMD EPYC).", "HSE06+SOC single point with band energies (26 atoms, 32 k-points, bands at 4 k-points): 8.7 min on 16 vCPUs (AMD EPYC).", "Together these used 2.9 vCPU-hours."]}}